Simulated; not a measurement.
{"material": "VRh on AlN(0001)", "family": "contacts to nitride semiconductors", "design": {"semiconductor": "AlN", "face": "(0001)", "contact": "VRh"}, "name": "VRh on AlN(0001)", "semiconductor": "AlN", "semiconductor_face": "(0001)", "contact": "VRh", "contact_structure": "relaxed from COD 1523175", "contact_space_group": "P4/mmm", "spin": "none, so any magnetic order is left out", "terminating_element": null, "segregated_element": null, "method": "Periodic cells of alternating semiconductor and contact, each with two interfaces and its own orientation of the contact, which takes the strain. The learned potential PET-MAD chose each cell's endings and arrangement. Our DFT code then relaxed all but the semiconductor's middle in r²SCAN (PAW, 480 eV). A barrier joins r²SCAN's Fermi level to the bulk's HSE06 band edges through the electrostatic potential in that middle, with spin–orbit coupling in the valence edge. It is the named face's, and the interface energy is the mean of that face's and the opposite one's. The interface energy is against the bulk semiconductor and the strained contact, whose strain energy is the learned potential's, at the chemical potentials given, which are in the middle of any range that is left free, and against the pure element for any added atoms. That with no reservoir has each cell at the potentials that favour it least, of those that the two crystals allow. A relaxation has settled once its forces are under 0.12 eV/Å and the next step promises under 0.03 eV, or once they are under 0.35 eV/Å and two steps have gained under 0.03 eV.", "check_against_measurements": {"summary": "This method failed its comparison with measurements on such contacts. Against published electron barriers of 13 contacts on GaN and AlN, it was 1.16 eV off (root mean square), though studies of n-type and p-type layers differ by more than that among themselves. Within one study, the difference between two contacts was 1.00 eV off, which is worse than the 0.42 eV of predicting none. AlGaN₂, BN, most compounds and interface energies are unchecked. That comparison came before the search was made to favour stoichiometric faces, and a rerun of most of its cases was still worse than predicting none. The calculated gaps of GaN and AlN are 3.15 and 5.61 eV, against a measured 3.43 (Liu et al., MRS Proceedings) and 6.02 (Physical Review B 82, 075208, 2010). So these values are this method's, and aren't known to be a real contact's.", "properties": {}}, "notes": ["on this polar face the barrier is rough, as the potential's slope in the semiconductor's middle is followed in a straight line to the face", "every interface is clean and at 0 K; the search lets the outer 3 to 4 Å of each crystal mix, which for a reactive metal can take up most or all of the contact, as that may be only 11 Å thick", "the search is short and can miss the lowest arrangement, and the barriers have no image lowering or band bending", "the k-mesh is shifted to leave out the zone's centre, so states at a band's very edge aren't sampled; a negative barrier means that the Fermi level lies in the band, and its size is rough", "VASP supplied the band edges' small steps from the k-mesh to the true extrema, and the spin–orbit shift", "in choosing the cells, any more or less N than a stoichiometric face has was priced at whichever end of the semiconductor's range of chemical potentials favours it least", "the search could add or remove outer atoms, so the element that meets the contact needn't be the one that usually ends this face"], "electron_barrier_eV": 2.94, "hole_barrier_eV": 2.67, "hse06_band_gap_eV": 5.61, "interface_energy_J_per_m2": 1.97, "interface_energy_with_no_reservoir_J_per_m2": 2.06, "values_are": "means over the cells", "cells_without_a_result": 0, "barrier_standard_error_eV": 0.14, "barrier_standard_error_is": "from the 0.27 eV by which such a contact's cells usually scatter", "chemical_potentials_against_the_elements_eV": {"Al": -1.63, "N": -1.63, "V": -0.4, "Rh": -0.4}, "cells": [{"contact_face": "(101)", "contact_strains_percent": [2.8, -1.0], "area_angstrom2": 25.1, "formula": "Al27N27Rh15V13", "electron_barrier_eV": 3.14, "hole_barrier_eV": 2.47, "interface_energy_J_per_m2": 1.86, "rough_electron_barrier_at_the_opposite_face_eV": 2.28, "k_mesh": [6, 6, 1], "largest_force_eV_per_angstrom": 0.058, "relaxation_settled": true, "thickest_mixed_layer_angstrom": 0.0, "contact_atoms": 28, "contact_atoms_over_3.6_angstrom_from_the_semiconductors": 20, "structure_from_the_learned_potential": {"lattice_angstrom": [[0.0, 5.38, 0.0], [-4.659, -2.69, 0.0], [1.982, 3.089, 37.805]], "species": ["V", "V", "Rh", "Rh", "Rh", "Rh", "V", "V", "N", "N", "N", "Al", "Al", "Al", "N", "N", "N", "Al", "Al", "Al", "N", "N", "N", "Al", "Al", "Al", "N", "N", "N", "Al", "Al", "Al", "N", "N", "N", "Al", "Al", "Al", "N", "N", "N", "Al", "Al", "Al", "N", "N", "N", "Al", "Al", "Al", "N", "N", "N", "Al", "Al", "Al", "N", "N", "N", "Al", "Al", "Al", "Rh", "Rh", "Rh", "V", "V", "V", "Rh", "Rh", "V", "V", "Rh", "Rh", "V", "V", "Rh", "Rh", "V", "V", "Rh", "Rh"], "cartesian_positions_angstrom": [[-1.536, 1.326, -14.422], [-3.98, -0.088, -14.398], [-1.661, 4.142, -14.311], [-3.844, 2.642, -14.295], [-2.934, 0.772, -12.375], [-0.82, 2.475, -12.357], [-0.419, -0.235, -12.238], [-3.048, 3.603, -11.768], [-4.618, 2.707, -10.282], [-3.074, -0.09, -10.269], [-1.626, 2.748, -10.25], [-0.055, 1.829, -9.702], [-3.102, 1.722, -9.685], [-1.511, 4.5, -9.599], [-0.009, 1.796, -7.807], [-3.108, 1.779, -7.797], [-1.542, -0.889, -7.749], [-1.556, 2.682, -7.168], [-4.647, -2.683, -7.163], [-3.116, -0.003, -7.163], [-3.109, -0.001, -5.282], [0.004, 0.003, -5.282], [-1.554, 2.686, -5.284], [-0.001, 1.793, -4.667], [-1.552, 4.482, -4.674], [-3.106, 1.792, -4.668], [0.0, 1.793, -2.781], [-1.553, 4.483, -2.781], [-3.106, 1.793, -2.781], [-3.106, 0.0, -2.193], [0.0, 0.0, -2.193], [-1.553, 2.69, -2.193], [-3.106, 0.0, -0.294], [0.0, 0.0, -0.294], [-1.553, 2.69, -0.294], [0.0, 1.793, 0.294], [-1.553, 4.483, 0.294], [-3.106, 1.793, 0.294], [0.0, 1.793, 2.193], [-1.553, 4.483, 2.193], [-3.106, 1.793, 2.193], [-3.106, 0.0, 2.781], [0.0, 0.0, 2.781], [-1.553, 2.69, 2.781], [-3.106, 0.001, 4.682], [0.001, 0.0, 4.688], [-1.554, 2.69, 4.69], [0.003, 1.795, 5.265], [-1.555, 4.487, 5.266], [-3.106, 1.789, 5.27], [-1.556, -0.887, 7.175], [-4.654, -0.891, 7.173], [-3.108, 1.784, 7.183], [-1.553, 2.696, 7.733], [-4.657, -2.683, 7.742], [-3.108, -0.006, 7.772], [-1.56, 2.71, 9.63], [-4.652, 2.699, 9.651], [-3.11, -0.021, 9.73], [-3.093, 1.796, 10.264], [-1.52, 4.488, 10.278], [-0.052, 1.801, 10.313], [-0.74, 0.946, 12.647], [-0.66, 3.609, 12.634], [-3.051, 2.369, 12.715], [-3.038, -0.315, 12.75], [-1.466, 2.293, 14.617], [-3.824, 1.009, 14.672], [-1.519, -0.355, 14.931], [-3.865, -1.636, 14.949], [-0.349, 0.333, 17.104], [-2.674, -1.02, 17.093], [-0.374, 3.072, 16.852], [-2.69, 1.718, 16.846], [-4.205, 1.637, 19.116], [-1.886, 2.979, 19.118], [-4.229, -1.01, 19.133], [-1.892, 0.322, 19.134], [-3.384, 0.258, 21.307], [-1.089, 1.623, 21.25], [-3.415, 2.945, 21.297], [-1.059, 4.252, 21.289]]}, "structure_relaxed_in_r2scan": {"lattice_angstrom": [[0.0, 5.38, 0.0], [-4.659, -2.69, 0.0], [1.944, 3.19, 37.767]], "species": ["V", "V", "Rh", "Rh", "Rh", "Rh", "V", "V", "N", "N", "N", "Al", "Al", "Al", "N", "N", "N", "Al", "Al", "Al", "N", "N", "N", "Al", "Al", "Al", "N", "N", "N", "Al", "Al", "Al", "N", "N", "N", "Al", "Al", "Al", "N", "N", "N", "Al", "Al", "Al", "N", "N", "N", "Al", "Al", "Al", "N", "N", "N", "Al", "Al", "Al", "N", "N", "N", "Al", "Al", "Al", "Rh", "Rh", "Rh", "V", "V", "V", "Rh", "Rh", "V", "V", "Rh", "Rh", "V", "V", "Rh", "Rh", "V", "V", "Rh", "Rh"], "cartesian_positions_angstrom": [[-1.569, 1.288, -14.43], [-3.945, -0.122, -14.411], [-1.646, 4.139, -14.294], [-3.845, 2.637, -14.288], [-2.95, 0.764, -12.381], [-0.825, 2.445, -12.387], [-0.399, -0.257, -12.232], [-3.048, 3.622, -11.787], [-4.627, 2.708, -10.265], [-3.078, -0.068, -10.242], [-1.612, 2.746, -10.224], [-0.05, 1.834, -9.697], [-3.1, 1.733, -9.684], [-1.516, 4.506, -9.604], [-0.007, 1.796, -7.782], [-3.111, 1.786, -7.775], [-1.543, -0.887, -7.731], [-1.557, 2.685, -7.175], [-4.648, -2.68, -7.165], [-3.114, 0.0, -7.17], [-3.109, 0.0, -5.273], [0.004, 0.005, -5.27], [-1.555, 2.688, -5.276], [-0.002, 1.795, -4.675], [-1.552, 4.484, -4.682], [-3.106, 1.793, -4.676], [0.0, 1.793, -2.781], [-1.553, 4.483, -2.781], [-3.106, 1.793, -2.781], [-3.106, 0.0, -2.193], [0.0, 0.0, -2.193], [-1.553, 2.69, -2.193], [-3.106, 0.0, -0.294], [0.0, 0.0, -0.294], [-1.553, 2.69, -0.294], [0.0, 1.793, 0.294], [-1.553, 4.483, 0.294], [-3.106, 1.793, 0.294], [0.0, 1.793, 2.193], [-1.553, 4.483, 2.193], [-3.106, 1.793, 2.193], [-3.106, 0.0, 2.781], [0.0, 0.0, 2.781], [-1.553, 2.69, 2.781], [-3.106, -0.004, 4.674], [0.001, -0.005, 4.68], [-1.553, 2.685, 4.682], [0.003, 1.789, 5.272], [-1.555, 4.481, 5.271], [-3.106, 1.784, 5.274], [-1.556, -0.899, 7.168], [-4.654, -0.902, 7.169], [-3.107, 1.776, 7.174], [-1.553, 2.684, 7.75], [-4.658, -2.696, 7.758], [-3.106, -0.016, 7.783], [-1.559, 2.691, 9.633], [-4.648, 2.682, 9.651], [-3.107, -0.028, 9.711], [-3.094, 1.778, 10.283], [-1.524, 4.475, 10.288], [-0.041, 1.789, 10.312], [-0.715, 0.96, 12.647], [-0.648, 3.628, 12.658], [-3.036, 2.363, 12.723], [-3.042, -0.314, 12.826], [-1.424, 2.284, 14.597], [-3.804, 1.03, 14.681], [-1.48, -0.36, 14.95], [-3.836, -1.642, 14.97], [-0.317, 0.314, 17.122], [-2.644, -1.026, 17.102], [-0.358, 3.077, 16.836], [-2.666, 1.733, 16.828], [-4.226, 1.697, 19.145], [-1.902, 3.045, 19.131], [-4.245, -0.942, 19.1], [-1.924, 0.408, 19.102], [-3.415, 0.357, 21.236], [-1.117, 1.696, 21.191], [-3.46, 3.035, 21.304], [-1.117, 4.352, 21.276]]}}, {"contact_face": "(001)", "contact_strains_percent": [0.0, -1.0], "area_angstrom2": 58.5, "formula": "Al63N63Rh32V31", "electron_barrier_eV": 2.88, "hole_barrier_eV": 2.73, "interface_energy_J_per_m2": 1.91, "rough_electron_barrier_at_the_opposite_face_eV": 2.08, "k_mesh": [6, 4, 1], "largest_force_eV_per_angstrom": 0.101, "relaxation_settled": true, "thickest_mixed_layer_angstrom": 0.0, "contact_atoms": 63, "contact_atoms_over_3.6_angstrom_from_the_semiconductors": 48, "structure_from_the_learned_potential": {"lattice_angstrom": [[0.0, 5.38, 0.0], [-10.871, -2.69, 0.0], [0.669, -1.095, 37.094]], "species": ["Rh", "Rh", "Rh", "Rh", "Rh", "Rh", "Rh", "Rh", "V", "V", "V", "V", "V", "V", "V", "N", "N", "N", "N", "N", "N", "N", "Al", "Al", "Al", "Al", "Al", "Al", "Al", "N", "N", "N", "N", "N", "N", "N", "Al", "Al", "Al", "Al", "Al", "Al", "Al", "N", "N", "N", "N", "N", "N", "N", "Al", "Al", "Al", "Al", "Al", "Al", "Al", "N", "N", "N", "N", "N", "N", "N", "Al", "Al", "Al", "Al", "Al", "Al", "Al", "N", "N", "N", "N", "N", "N", "N", "Al", "Al", "Al", "Al", "Al", "Al", "Al", "N", "N", "N", "N", "N", "N", "N", "Al", "Al", "Al", "Al", "Al", "Al", "Al", "N", "N", "N", "N", "N", "N", "N", "Al", "Al", "Al", "Al", "Al", "Al", "Al", "N", "N", "N", "N", "N", "N", "N", "Al", "Al", "Al", "Al", "Al", "Al", "Al", "N", "N", "N", "N", "N", "N", "N", "Al", "Al", "Al", "Al", "Al", "Al", "Al", "Rh", "Rh", "Rh", "Rh", "Rh", "Rh", "Rh", "Rh", "V", "V", "V", "V", "V", "V", "V", "V", "Rh", "Rh", "Rh", "Rh", "Rh", "Rh", "Rh", "Rh", "V", "V", "V", "V", "V", "V", "V", "V", "Rh", "Rh", "Rh", "Rh", "Rh", "Rh", "Rh", "Rh", "V", "V", "V", "V", "V", "V", "V", "V"], "cartesian_positions_angstrom": [[-0.628, 1.376, -14.261], [-6.036, 1.36, -13.978], [-3.4, 1.327, -13.876], [-6.027, -1.302, -13.836], [-3.376, 3.995, -13.816], [-8.781, 1.427, -13.754], [-0.64, 4.077, -13.919], [-8.73, -1.273, -13.738], [-4.822, 2.634, -12.242], [-7.405, 2.654, -12.123], [-2.319, 0.084, -12.165], [-7.016, 0.18, -12.118], [-10.011, -0.007, -12.132], [-1.6, 2.485, -12.133], [-10.651, -2.414, -12.127], [-4.648, 2.69, -10.306], [-3.046, -0.005, -10.331], [-6.268, -0.007, -10.3], [-9.336, -0.0, -10.284], [-7.768, 2.696, -10.233], [-10.841, 2.67, -10.21], [-1.563, 2.697, -10.21], [-4.654, -0.879, -9.758], [-6.199, 1.786, -9.682], [-3.113, 1.778, -9.678], [-7.795, -0.907, -9.625], [-9.297, 1.777, -9.636], [-0.015, 1.776, -9.636], [-1.533, 4.472, -9.621], [-4.657, -0.888, -7.851], [-6.207, 1.794, -7.802], [-3.113, 1.789, -7.8], [-7.772, -0.897, -7.768], [-9.312, 1.784, -7.767], [-10.87, -0.9, -7.765], [-1.553, 4.482, -7.761], [-4.659, 2.702, -7.19], [-6.202, 0.0, -7.181], [-3.117, -0.001, -7.174], [-7.757, 2.683, -7.158], [-1.562, 2.683, -7.159], [-10.868, 2.685, -7.149], [-9.321, -0.004, -7.141], [-9.318, -0.002, -5.269], [-6.208, -0.001, -5.296], [-7.761, 2.687, -5.28], [-3.112, -0.001, -5.291], [-4.659, 2.695, -5.3], [0.0, -0.002, -5.274], [-1.557, 2.686, -5.28], [-0.003, 1.792, -4.664], [-7.76, -0.897, -4.669], [-9.316, 1.793, -4.664], [-4.66, -0.897, -4.671], [-6.207, 1.792, -4.674], [-1.557, 4.482, -4.67], [-3.111, 1.792, -4.673], [0.0, 1.793, -2.781], [-7.765, -0.897, -2.781], [-9.318, 1.793, -2.781], [-4.659, -0.897, -2.781], [-6.212, 1.793, -2.781], [-1.553, 4.483, -2.781], [-3.106, 1.793, -2.781], [-9.318, 0.0, -2.193], [-6.212, 0.0, -2.193], [-7.765, 2.69, -2.193], [-3.106, 0.0, -2.193], [-4.659, 2.69, -2.193], [0.0, 0.0, -2.193], [-1.553, 2.69, -2.193], [-9.318, 0.0, -0.294], [-6.212, 0.0, -0.294], [-7.765, 2.69, -0.294], [-3.106, 0.0, -0.294], [-4.659, 2.69, -0.294], [0.0, 0.0, -0.294], [-1.553, 2.69, -0.294], [0.0, 1.793, 0.294], [-7.765, -0.897, 0.294], [-9.318, 1.793, 0.294], [-4.659, -0.897, 0.294], [-6.212, 1.793, 0.294], [-1.553, 4.483, 0.294], [-3.106, 1.793, 0.294], [0.0, 1.793, 2.193], [-7.765, -0.897, 2.193], [-9.318, 1.793, 2.193], [-4.659, -0.897, 2.193], [-6.212, 1.793, 2.193], [-1.553, 4.483, 2.193], [-3.106, 1.793, 2.193], [-9.318, 0.0, 2.781], [-6.212, 0.0, 2.781], [-7.765, 2.69, 2.781], [-3.106, 0.0, 2.781], [-4.659, 2.69, 2.781], [0.0, 0.0, 2.781], [-1.553, 2.69, 2.781], [-9.317, 0.001, 4.692], [-6.211, -0.0, 4.691], [-7.766, 2.69, 4.686], [-3.104, 0.0, 4.688], [-4.661, 2.69, 4.691], [0.0, 0.0, 4.684], [-1.552, 2.69, 4.693], [0.002, 1.789, 5.264], [-7.764, -0.899, 5.264], [-9.319, 1.797, 5.263], [-4.656, -0.895, 5.262], [-6.217, 1.794, 5.262], [-1.549, 4.486, 5.261], [-3.108, 1.792, 5.262], [-1.544, 4.492, 7.176], [-6.223, 1.797, 7.179], [-9.321, 1.8, 7.178], [-4.65, -0.894, 7.179], [-7.759, -0.9, 7.181], [-3.111, 1.79, 7.18], [-10.869, -0.903, 7.182], [-1.553, 2.696, 7.719], [-9.314, 0.007, 7.729], [-4.669, 2.691, 7.73], [-6.206, 0.003, 7.734], [-3.095, -0.002, 7.744], [-7.775, 2.69, 7.758], [-10.866, 2.688, 7.764], [-1.556, 2.688, 9.624], [-9.314, 0.005, 9.633], [-4.676, 2.682, 9.656], [-6.201, -0.005, 9.656], [-7.78, 2.684, 9.703], [-3.089, -0.012, 9.687], [0.005, 5.37, 9.719], [0.002, 1.827, 10.232], [-3.11, 1.806, 10.228], [-7.766, -0.873, 10.262], [-6.232, 1.776, 10.292], [-4.646, -0.908, 10.271], [-9.321, 1.746, 10.363], [-1.54, 4.436, 10.332], [0.025, 0.22, 12.292], [-2.733, 0.236, 12.337], [-8.052, 2.923, 12.37], [-5.391, 0.349, 12.469], [-5.361, 3.033, 12.444], [-8.06, 0.257, 12.602], [0.019, 2.935, 12.586], [-2.718, 2.954, 12.524], [-1.431, 1.532, 14.079], [-9.452, -1.17, 14.035], [-4.1, 1.617, 14.233], [-6.6, -1.088, 14.202], [-1.403, 4.384, 14.142], [-9.478, 1.701, 14.092], [-6.652, 1.686, 14.24], [-4.04, -1.021, 14.257], [-8.14, 2.978, 15.93], [0.042, 0.276, 15.923], [-2.64, 0.285, 16.033], [-5.396, 0.289, 16.142], [-8.139, 0.28, 15.843], [0.041, 2.954, 15.84], [-2.642, 2.967, 15.978], [-5.398, 2.98, 16.153], [-9.548, -1.054, 17.786], [-1.144, 1.626, 17.812], [-3.902, 1.632, 17.76], [-6.97, 1.623, 17.725], [-9.552, 1.62, 17.781], [-1.146, 4.306, 17.801], [-3.9, -1.063, 17.762], [-6.967, -1.042, 17.725], [-8.11, 2.982, 19.593], [0.053, 0.281, 19.79], [-2.665, 0.274, 19.558], [-5.413, 0.288, 19.361], [-8.114, 0.292, 19.586], [0.054, 2.97, 19.756], [-2.66, 2.962, 19.535], [-5.41, 2.976, 19.348], [-9.291, -1.024, 21.427], [-1.504, 1.654, 21.426], [-4.146, 1.636, 21.258], [-6.648, 1.653, 21.358], [-9.271, 1.61, 21.434], [-1.473, 4.267, 21.379], [-4.138, -1.092, 21.29], [-6.687, -1.055, 21.341]]}, "structure_relaxed_in_r2scan": {"lattice_angstrom": [[0.0, 5.38, 0.0], [-10.871, -2.69, 0.0], [0.672, -1.104, 37.148]], "species": ["Rh", "Rh", "Rh", "Rh", "Rh", "Rh", "Rh", "Rh", "V", "V", "V", "V", "V", "V", "V", "N", "N", "N", "N", "N", "N", "N", "Al", "Al", "Al", "Al", "Al", "Al", "Al", "N", "N", "N", "N", "N", "N", "N", "Al", "Al", "Al", "Al", "Al", "Al", "Al", "N", "N", "N", "N", "N", "N", "N", "Al", "Al", "Al", "Al", "Al", "Al", "Al", "N", "N", "N", "N", "N", "N", "N", "Al", "Al", "Al", "Al", "Al", "Al", "Al", "N", "N", "N", "N", "N", "N", "N", "Al", "Al", "Al", "Al", "Al", "Al", "Al", "N", "N", "N", "N", "N", "N", "N", "Al", "Al", "Al", "Al", "Al", "Al", "Al", "N", "N", "N", "N", "N", "N", "N", "Al", "Al", "Al", "Al", "Al", "Al", "Al", "N", "N", "N", "N", "N", "N", "N", "Al", "Al", "Al", "Al", "Al", "Al", "Al", "N", "N", "N", "N", "N", "N", "N", "Al", "Al", "Al", "Al", "Al", "Al", "Al", "Rh", "Rh", "Rh", "Rh", "Rh", "Rh", "Rh", "Rh", "V", "V", "V", "V", "V", "V", "V", "V", "Rh", "Rh", "Rh", "Rh", "Rh", "Rh", "Rh", "Rh", "V", "V", "V", "V", "V", "V", "V", "V", "Rh", "Rh", "Rh", "Rh", "Rh", "Rh", "Rh", "Rh", "V", "V", "V", "V", "V", "V", "V", "V"], "cartesian_positions_angstrom": [[-0.624, 1.388, -14.217], [-6.028, 1.36, -13.954], [-3.392, 1.356, -13.861], [-6.034, -1.295, -13.824], [-3.374, 4.024, -13.799], [-8.772, 1.432, -13.751], [-0.626, 4.085, -13.898], [-8.763, -1.269, -13.75], [-4.818, 2.658, -12.218], [-7.424, 2.68, -12.106], [-2.33, 0.13, -12.16], [-7.013, 0.171, -12.118], [-9.969, -0.007, -12.102], [-1.565, 2.502, -12.089], [-10.684, -2.435, -12.082], [-4.647, 2.7, -10.274], [-3.046, 0.014, -10.3], [-6.27, -0.007, -10.277], [-9.348, -0.001, -10.231], [-7.762, 2.693, -10.207], [-10.834, 2.663, -10.157], [-1.572, 2.706, -10.168], [-4.651, -0.862, -9.765], [-6.195, 1.788, -9.695], [-3.119, 1.79, -9.672], [-7.799, -0.909, -9.627], [-9.292, 1.775, -9.632], [-0.029, 1.774, -9.635], [-1.536, 4.486, -9.617], [-4.657, -0.887, -7.826], [-6.204, 1.791, -7.782], [-3.116, 1.791, -7.77], [-7.77, -0.9, -7.746], [-9.308, 1.784, -7.74], [-10.87, -0.898, -7.735], [-1.556, 4.484, -7.732], [-4.661, 2.704, -7.195], [-6.202, 0.0, -7.189], [-3.118, 0.001, -7.176], [-7.753, 2.681, -7.165], [-1.561, 2.684, -7.165], [-10.866, 2.686, -7.157], [-9.32, -0.005, -7.147], [-9.317, -0.003, -5.258], [-6.207, 0.0, -5.285], [-7.76, 2.688, -5.271], [-3.113, 0.001, -5.276], [-4.66, 2.696, -5.289], [0.002, -0.004, -5.263], [-1.557, 2.687, -5.269], [-0.002, 1.791, -4.674], [-7.759, -0.898, -4.678], [-9.314, 1.792, -4.674], [-4.66, -0.896, -4.678], [-6.207, 1.793, -4.682], [-1.557, 4.482, -4.68], [-3.111, 1.794, -4.681], [0.0, 1.793, -2.781], [-7.765, -0.897, -2.781], [-9.318, 1.793, -2.781], [-4.659, -0.897, -2.781], [-6.212, 1.793, -2.781], [-1.553, 4.483, -2.781], [-3.106, 1.793, -2.781], [-9.318, 0.0, -2.193], [-6.212, 0.0, -2.193], [-7.765, 2.69, -2.193], [-3.106, 0.0, -2.193], [-4.659, 2.69, -2.193], [0.0, 0.0, -2.193], [-1.553, 2.69, -2.193], [-9.318, 0.0, -0.294], [-6.212, 0.0, -0.294], [-7.765, 2.69, -0.294], [-3.106, 0.0, -0.294], [-4.659, 2.69, -0.294], [0.0, 0.0, -0.294], [-1.553, 2.69, -0.294], [0.0, 1.793, 0.294], [-7.765, -0.897, 0.294], [-9.318, 1.793, 0.294], [-4.659, -0.897, 0.294], [-6.212, 1.793, 0.294], [-1.553, 4.483, 0.294], [-3.106, 1.793, 0.294], [0.0, 1.793, 2.193], [-7.765, -0.897, 2.193], [-9.318, 1.793, 2.193], [-4.659, -0.897, 2.193], [-6.212, 1.793, 2.193], [-1.553, 4.483, 2.193], [-3.106, 1.793, 2.193], [-9.318, 0.0, 2.781], [-6.212, 0.0, 2.781], [-7.765, 2.69, 2.781], [-3.106, 0.0, 2.781], [-4.659, 2.69, 2.781], [0.0, 0.0, 2.781], [-1.553, 2.69, 2.781], [-9.317, -0.001, 4.681], [-6.209, 0.001, 4.682], [-7.765, 2.69, 4.676], [-3.107, -0.0, 4.678], [-4.662, 2.69, 4.682], [-0.0, -0.0, 4.673], [-1.557, 2.69, 4.682], [-0.001, 1.79, 5.268], [-7.762, -0.899, 5.273], [-9.319, 1.796, 5.269], [-4.657, -0.897, 5.276], [-6.216, 1.794, 5.276], [-1.551, 4.486, 5.269], [-3.111, 1.791, 5.275], [-1.548, 4.488, 7.166], [-6.222, 1.794, 7.177], [-9.321, 1.801, 7.163], [-4.651, -0.897, 7.179], [-7.758, -0.9, 7.172], [-3.118, 1.79, 7.177], [-10.873, -0.902, 7.164], [-1.556, 2.693, 7.747], [-9.317, 0.006, 7.745], [-4.672, 2.688, 7.773], [-6.206, -0.0, 7.768], [-3.094, -0.004, 7.778], [-7.777, 2.689, 7.784], [-10.869, 2.688, 7.783], [-1.563, 2.683, 9.627], [-9.316, -0.003, 9.618], [-4.68, 2.675, 9.683], [-6.195, -0.011, 9.669], [-7.783, 2.683, 9.697], [-3.086, -0.018, 9.693], [0.005, 5.373, 9.696], [0.002, 1.823, 10.26], [-3.107, 1.798, 10.268], [-7.773, -0.874, 10.282], [-6.25, 1.77, 10.323], [-4.635, -0.911, 10.301], [-9.331, 1.742, 10.37], [-1.524, 4.437, 10.356], [0.032, 0.235, 12.377], [-2.724, 0.288, 12.408], [-8.068, 2.97, 12.414], [-5.393, 0.297, 12.489], [-5.362, 2.981, 12.471], [-8.062, 0.313, 12.558], [0.027, 2.957, 12.558], [-2.712, 3.013, 12.516], [-1.422, 1.591, 14.099], [-9.43, -1.102, 14.065], [-4.106, 1.627, 14.256], [-6.62, -1.07, 14.218], [-1.365, 4.351, 14.188], [-9.469, 1.665, 14.154], [-6.681, 1.666, 14.258], [-4.036, -1.037, 14.282], [-8.132, 2.986, 15.971], [0.044, 0.296, 15.95], [-2.641, 0.29, 16.048], [-5.396, 0.291, 16.162], [-8.13, 0.284, 15.931], [0.046, 2.969, 15.922], [-2.641, 2.971, 16.024], [-5.394, 2.983, 16.177], [-9.562, -1.057, 17.835], [-1.142, 1.622, 17.858], [-3.903, 1.628, 17.795], [-6.949, 1.63, 17.775], [-9.566, 1.632, 17.822], [-1.145, 4.323, 17.836], [-3.9, -1.051, 17.795], [-6.949, -1.048, 17.778], [-8.114, 2.982, 19.634], [0.053, 0.285, 19.832], [-2.657, 0.284, 19.609], [-5.396, 0.289, 19.423], [-8.11, 0.293, 19.625], [0.05, 2.973, 19.785], [-2.66, 2.974, 19.582], [-5.402, 2.98, 19.407], [-9.299, -1.016, 21.484], [-1.496, 1.666, 21.492], [-4.145, 1.64, 21.324], [-6.639, 1.642, 21.425], [-9.272, 1.608, 21.489], [-1.446, 4.286, 21.445], [-4.14, -1.076, 21.356], [-6.684, -1.057, 21.399]]}}, {"contact_face": "(100)", "contact_strains_percent": [-0.1, -1.0], "area_angstrom2": 58.5, "formula": "Al63N63Rh30V30", "electron_barrier_eV": 2.89, "hole_barrier_eV": 2.72, "interface_energy_J_per_m2": 2.22, "rough_electron_barrier_at_the_opposite_face_eV": 2.37, "k_mesh": [6, 4, 1], "largest_force_eV_per_angstrom": 0.156, "relaxation_settled": true, "thickest_mixed_layer_angstrom": 0.0, "contact_atoms": 60, "contact_atoms_over_3.6_angstrom_from_the_semiconductors": 38, "structure_from_the_learned_potential": {"lattice_angstrom": [[0.0, 5.38, 0.0], [-10.871, -2.69, 0.0], [-4.922, -1.196, 36.727]], "species": ["V", "V", "V", "V", "V", "V", "Rh", "Rh", "Rh", "Rh", "Rh", "Rh", "V", "V", "V", "V", "V", "V", "N", "N", "N", "N", "N", "N", "N", "Al", "Al", "Al", "Al", "Al", "Al", "Al", "N", "N", "N", "N", "N", "N", "N", "Al", "Al", "Al", "Al", "Al", "Al", "Al", "N", "N", "N", "N", "N", "N", "N", "Al", "Al", "Al", "Al", "Al", "Al", "Al", "N", "N", "N", "N", "N", "N", "N", "Al", "Al", "Al", "Al", "Al", "Al", "Al", "N", "N", "N", "N", "N", "N", "N", "Al", "Al", "Al", "Al", "Al", "Al", "Al", "N", "N", "N", "N", "N", "N", "N", "Al", "Al", "Al", "Al", "Al", "Al", "Al", "N", "N", "N", "N", "N", "N", "N", "Al", "Al", "Al", "Al", "Al", "Al", "Al", "N", "N", "N", "N", "N", "N", "N", "Al", "Al", "Al", "Al", "Al", "Al", "Al", "N", "N", "N", "N", "N", "N", "N", "Al", "Al", "Al", "Al", "Al", "Al", "Al", "Rh", "Rh", "Rh", "Rh", "Rh", "Rh", "V", "V", "V", "V", "V", "V", "Rh", "Rh", "Rh", "Rh", "Rh", "Rh", "V", "V", "V", "V", "V", "V", "Rh", "Rh", "Rh", "Rh", "Rh", "Rh", "V", "V", "V", "V", "V", "V", "Rh", "Rh", "Rh", "Rh", "Rh", "Rh"], "cartesian_positions_angstrom": [[-8.079, 2.864, -15.09], [-4.592, 2.836, -14.749], [-0.993, 0.134, -14.838], [-0.98, 2.846, -14.844], [-4.612, 0.176, -14.551], [-8.066, 0.126, -15.079], [-2.774, 4.192, -13.339], [-2.749, 1.506, -13.34], [-6.454, -1.188, -13.427], [-9.917, -1.176, -13.465], [-9.769, 1.51, -13.452], [-6.571, 1.507, -13.409], [-4.661, 2.818, -12.155], [-0.654, 0.109, -12.215], [-8.092, 2.97, -12.108], [-1.011, 2.904, -12.206], [-4.628, 0.188, -11.96], [-8.359, 0.068, -12.036], [-4.661, 2.676, -10.25], [-3.222, -0.009, -10.262], [-0.068, 0.011, -10.311], [-1.486, 2.695, -10.305], [-6.154, -0.015, -10.266], [-9.219, 0.006, -10.251], [-7.795, 2.688, -10.237], [-6.226, 1.753, -9.682], [-9.375, 1.797, -9.681], [-3.069, 1.767, -9.724], [-1.646, 4.494, -9.699], [-10.811, -0.894, -9.686], [-4.676, -0.924, -9.55], [-7.678, -0.902, -9.602], [-6.216, 1.791, -7.786], [-9.334, 1.798, -7.798], [-3.095, 1.798, -7.813], [-1.565, 4.486, -7.81], [-10.857, -0.894, -7.806], [-4.664, -0.914, -7.708], [-7.752, -0.9, -7.748], [-4.653, 2.667, -7.154], [-0.013, 0.003, -7.18], [-1.55, 2.693, -7.188], [-3.102, 0.008, -7.167], [-7.77, 2.68, -7.162], [-9.317, 0.004, -7.168], [-6.21, 0.005, -7.135], [-9.32, 0.001, -5.285], [-6.214, 0.002, -5.262], [-7.769, 2.685, -5.279], [-3.1, 0.003, -5.282], [-4.657, 2.679, -5.273], [-0.003, 0.001, -5.293], [-1.551, 2.691, -5.296], [-0.002, 1.794, -4.675], [-7.768, -0.898, -4.67], [-9.323, 1.793, -4.671], [-4.655, -0.9, -4.673], [-6.213, 1.793, -4.663], [-1.552, 4.482, -4.674], [-3.101, 1.792, -4.669], [0.0, 1.793, -2.781], [-7.765, -0.897, -2.781], [-9.318, 1.793, -2.781], [-4.659, -0.897, -2.781], [-6.212, 1.793, -2.781], [-1.553, 4.483, -2.781], [-3.106, 1.793, -2.781], [-9.318, 0.0, -2.193], [-6.212, 0.0, -2.193], [-7.765, 2.69, -2.193], [-3.106, 0.0, -2.193], [-4.659, 2.69, -2.193], [0.0, 0.0, -2.193], [-1.553, 2.69, -2.193], [-9.318, 0.0, -0.294], [-6.212, 0.0, -0.294], [-7.765, 2.69, -0.294], [-3.106, 0.0, -0.294], [-4.659, 2.69, -0.294], [0.0, 0.0, -0.294], [-1.553, 2.69, -0.294], [0.0, 1.793, 0.294], [-7.765, -0.897, 0.294], [-9.318, 1.793, 0.294], [-4.659, -0.897, 0.294], [-6.212, 1.793, 0.294], [-1.553, 4.483, 0.294], [-3.106, 1.793, 0.294], [0.0, 1.793, 2.193], [-7.765, -0.897, 2.193], [-9.318, 1.793, 2.193], [-4.659, -0.897, 2.193], [-6.212, 1.793, 2.193], [-1.553, 4.483, 2.193], [-3.106, 1.793, 2.193], [-9.318, 0.0, 2.781], [-6.212, 0.0, 2.781], [-7.765, 2.69, 2.781], [-3.106, 0.0, 2.781], [-4.659, 2.69, 2.781], [0.0, 0.0, 2.781], [-1.553, 2.69, 2.781], [-9.316, 0.002, 4.699], [-6.212, 0.002, 4.698], [-7.764, 2.691, 4.685], [-3.107, -0.002, 4.691], [-4.665, 2.69, 4.687], [0.005, -0.0, 4.682], [-1.554, 2.686, 4.69], [0.001, 1.788, 5.26], [-7.762, -0.903, 5.269], [-9.313, 1.801, 5.263], [-4.661, -0.9, 5.264], [-6.217, 1.798, 5.267], [-1.546, 4.484, 5.249], [-3.114, 1.794, 5.254], [-1.536, 4.486, 7.158], [-3.123, 1.796, 7.17], [-0.003, 1.784, 7.18], [-4.656, -0.903, 7.187], [-9.31, 1.81, 7.183], [-6.221, 1.805, 7.19], [-7.759, -0.908, 7.19], [-9.315, 0.011, 7.706], [-3.089, -0.004, 7.706], [-6.211, 0.013, 7.731], [-1.562, 2.694, 7.704], [-10.866, 2.682, 7.757], [-4.67, 2.684, 7.757], [-7.766, 2.686, 7.794], [-9.32, 0.011, 9.597], [-6.204, 0.014, 9.637], [-3.063, -0.021, 9.614], [-1.58, 2.681, 9.606], [-10.867, 2.674, 9.721], [-4.681, 2.675, 9.724], [-7.766, 2.679, 9.768], [-7.771, -0.854, 10.197], [0.002, 1.828, 10.152], [-4.652, -0.87, 10.168], [-1.569, 4.428, 10.32], [-3.084, 1.749, 10.225], [-9.331, 1.725, 10.401], [-6.214, 1.736, 10.445], [-7.865, 2.967, 12.266], [-4.127, 2.969, 12.213], [-0.199, 0.283, 12.225], [-0.242, 3.008, 12.373], [-4.057, 0.3, 12.331], [-7.848, 0.316, 12.436], [-2.184, 4.321, 13.337], [-2.133, 1.661, 13.335], [-5.898, 1.624, 13.481], [-9.561, 1.636, 13.845], [-5.931, -1.022, 13.541], [-9.551, -1.045, 13.863], [-3.838, 2.989, 14.927], [-0.675, 0.298, 14.977], [-7.615, 2.984, 14.972], [-0.734, 2.987, 15.086], [-3.793, 0.301, 15.025], [-7.61, 0.294, 15.091], [-5.736, 1.642, 16.169], [-9.473, 1.642, 16.376], [-2.347, 4.335, 16.628], [-5.731, -1.045, 16.163], [-9.473, -1.049, 16.37], [-2.348, 1.643, 16.626], [-4.277, 0.298, 17.821], [-7.423, 0.298, 17.771], [-0.41, 2.988, 17.777], [-4.267, 2.987, 17.792], [-7.426, 2.989, 17.724], [-0.418, 0.298, 17.736], [-5.955, 1.647, 19.398], [-9.369, 1.645, 18.882], [-2.226, 4.337, 19.16], [-5.946, -1.051, 19.393], [-9.372, -1.042, 18.886], [-2.234, 1.637, 19.154], [-4.059, 0.296, 20.556], [-7.881, 0.294, 20.578], [-0.192, 2.987, 20.497], [-4.048, 2.985, 20.551], [-7.894, 3.0, 20.57], [-0.173, 0.314, 20.485]]}, "structure_relaxed_in_r2scan": {"lattice_angstrom": [[0.0, 5.38, 0.0], [-10.871, -2.69, 0.0], [-5.011, -1.173, 36.722]], "species": ["V", "V", "V", "V", "V", "V", "Rh", "Rh", "Rh", "Rh", "Rh", "Rh", "V", "V", "V", "V", "V", "V", "N", "N", "N", "N", "N", "N", "N", "Al", "Al", "Al", "Al", "Al", "Al", "Al", "N", "N", "N", "N", "N", "N", "N", "Al", "Al", "Al", "Al", "Al", "Al", "Al", "N", "N", "N", "N", "N", "N", "N", "Al", "Al", "Al", "Al", "Al", "Al", "Al", "N", "N", "N", "N", "N", "N", "N", "Al", "Al", "Al", "Al", "Al", "Al", "Al", "N", "N", "N", "N", "N", "N", "N", "Al", "Al", "Al", "Al", "Al", "Al", "Al", "N", "N", "N", "N", "N", "N", "N", "Al", "Al", "Al", "Al", "Al", "Al", "Al", "N", "N", "N", "N", "N", "N", "N", "Al", "Al", "Al", "Al", "Al", "Al", "Al", "N", "N", "N", "N", "N", "N", "N", "Al", "Al", "Al", "Al", "Al", "Al", "Al", "N", "N", "N", "N", "N", "N", "N", "Al", "Al", "Al", "Al", "Al", "Al", "Al", "Rh", "Rh", "Rh", "Rh", "Rh", "Rh", "V", "V", "V", "V", "V", "V", "Rh", "Rh", "Rh", "Rh", "Rh", "Rh", "V", "V", "V", "V", "V", "V", "Rh", "Rh", "Rh", "Rh", "Rh", "Rh", "V", "V", "V", "V", "V", "V", "Rh", "Rh", "Rh", "Rh", "Rh", "Rh"], "cartesian_positions_angstrom": [[-7.957, 2.85, -15.174], [-4.531, 2.75, -14.61], [-0.851, 0.174, -14.845], [-0.866, 2.863, -14.841], [-4.516, 0.073, -14.452], [-7.953, 0.178, -15.162], [-2.589, 4.225, -13.335], [-2.643, 1.51, -13.357], [-6.554, -1.145, -13.474], [-9.654, -1.154, -13.444], [-9.628, 1.516, -13.444], [-6.539, 1.53, -13.421], [-4.618, 3.18, -12.164], [-0.392, 0.135, -12.244], [-7.976, 2.921, -12.03], [-1.001, 2.793, -12.216], [-4.581, 0.309, -11.942], [-8.256, 0.123, -11.918], [-4.658, 2.671, -10.252], [-3.242, 0.005, -10.229], [-0.056, 0.024, -10.299], [-1.472, 2.706, -10.298], [-6.191, -0.013, -10.224], [-9.2, 0.011, -10.186], [-7.784, 2.688, -10.163], [-6.202, 1.756, -9.671], [-9.377, 1.801, -9.657], [-3.068, 1.788, -9.734], [-1.648, 4.511, -9.74], [-10.802, -0.881, -9.684], [-4.693, -0.932, -9.57], [-7.684, -0.906, -9.545], [-6.207, 1.79, -7.754], [-9.332, 1.8, -7.762], [-3.088, 1.806, -7.798], [-1.559, 4.492, -7.812], [-10.855, -0.892, -7.786], [-4.665, -0.914, -7.7], [-7.749, -0.902, -7.69], [-4.645, 2.67, -7.16], [-0.016, 0.006, -7.183], [-1.547, 2.702, -7.201], [-3.098, 0.011, -7.193], [-7.763, 2.674, -7.152], [-9.319, 0.005, -7.162], [-6.2, 0.006, -7.13], [-9.32, 0.003, -5.268], [-6.207, 0.001, -5.247], [-7.764, 2.683, -5.26], [-3.097, 0.005, -5.284], [-4.651, 2.683, -5.263], [-0.004, 0.004, -5.282], [-1.548, 2.696, -5.291], [-0.002, 1.796, -4.682], [-7.766, -0.897, -4.678], [-9.322, 1.795, -4.678], [-4.648, -0.898, -4.682], [-6.207, 1.793, -4.669], [-1.552, 4.484, -4.684], [-3.097, 1.793, -4.682], [0.0, 1.793, -2.781], [-7.765, -0.897, -2.781], [-9.318, 1.793, -2.781], [-4.659, -0.897, -2.781], [-6.212, 1.793, -2.781], [-1.553, 4.483, -2.781], [-3.106, 1.793, -2.781], [-9.318, 0.0, -2.193], [-6.212, 0.0, -2.193], [-7.765, 2.69, -2.193], [-3.106, 0.0, -2.193], [-4.659, 2.69, -2.193], [0.0, 0.0, -2.193], [-1.553, 2.69, -2.193], [-9.318, 0.0, -0.294], [-6.212, 0.0, -0.294], [-7.765, 2.69, -0.294], [-3.106, 0.0, -0.294], [-4.659, 2.69, -0.294], [0.0, 0.0, -0.294], [-1.553, 2.69, -0.294], [0.0, 1.793, 0.294], [-7.765, -0.897, 0.294], [-9.318, 1.793, 0.294], [-4.659, -0.897, 0.294], [-6.212, 1.793, 0.294], [-1.553, 4.483, 0.294], [-3.106, 1.793, 0.294], [0.0, 1.793, 2.193], [-7.765, -0.897, 2.193], [-9.318, 1.793, 2.193], [-4.659, -0.897, 2.193], [-6.212, 1.793, 2.193], [-1.553, 4.483, 2.193], [-3.106, 1.793, 2.193], [-9.318, 0.0, 2.781], [-6.212, 0.0, 2.781], [-7.765, 2.69, 2.781], [-3.106, 0.0, 2.781], [-4.659, 2.69, 2.781], [0.0, 0.0, 2.781], [-1.553, 2.69, 2.781], [-9.318, 0.002, 4.689], [-6.21, 0.003, 4.685], [-7.766, 2.689, 4.673], [-3.105, -0.001, 4.679], [-4.664, 2.688, 4.674], [0.004, -0.002, 4.671], [-1.555, 2.688, 4.68], [-0.003, 1.784, 5.268], [-7.762, -0.904, 5.272], [-9.315, 1.802, 5.279], [-4.657, -0.902, 5.271], [-6.217, 1.8, 5.279], [-1.545, 4.485, 5.265], [-3.115, 1.794, 5.268], [-1.532, 4.485, 7.158], [-3.127, 1.793, 7.162], [-0.008, 1.777, 7.163], [-4.651, -0.903, 7.168], [-9.315, 1.81, 7.184], [-6.222, 1.806, 7.182], [-7.76, -0.912, 7.167], [-9.318, 0.0, 7.715], [-3.09, -0.006, 7.738], [-6.209, 0.006, 7.739], [-1.564, 2.688, 7.73], [-10.869, 2.685, 7.804], [-4.671, 2.69, 7.791], [-7.765, 2.688, 7.822], [-9.323, -0.013, 9.57], [-6.202, 0.001, 9.606], [-3.062, -0.024, 9.619], [-1.583, 2.668, 9.602], [-10.866, 2.674, 9.758], [-4.686, 2.686, 9.724], [-7.765, 2.681, 9.778], [-7.767, -0.835, 10.229], [0.002, 1.848, 10.219], [-4.654, -0.852, 10.233], [-1.585, 4.408, 10.347], [-3.091, 1.748, 10.259], [-9.324, 1.691, 10.394], [-6.198, 1.715, 10.438], [-7.884, 3.001, 12.314], [-3.977, 3.004, 12.305], [-0.233, 0.276, 12.27], [-0.239, 3.015, 12.454], [-4.163, 0.343, 12.417], [-7.896, 0.372, 12.461], [-2.197, 4.338, 13.44], [-2.108, 1.64, 13.414], [-5.909, 1.652, 13.47], [-9.565, 1.653, 13.9], [-6.014, -1.05, 13.417], [-9.515, -1.02, 13.885], [-3.957, 2.986, 14.986], [-0.614, 0.307, 15.018], [-7.58, 2.987, 15.007], [-0.727, 2.997, 15.126], [-3.791, 0.304, 15.108], [-7.538, 0.296, 15.096], [-5.732, 1.634, 16.257], [-9.446, 1.642, 16.396], [-2.317, 4.336, 16.651], [-5.717, -1.027, 16.239], [-9.442, -1.04, 16.391], [-2.328, 1.646, 16.652], [-4.262, 0.3, 17.857], [-7.427, 0.301, 17.786], [-0.372, 2.988, 17.786], [-4.242, 2.99, 17.816], [-7.419, 2.994, 17.748], [-0.4, 0.301, 17.731], [-5.969, 1.646, 19.455], [-9.368, 1.651, 18.894], [-2.19, 4.341, 19.128], [-5.962, -1.049, 19.449], [-9.366, -1.05, 18.882], [-2.203, 1.647, 19.13], [-4.025, 0.317, 20.541], [-7.922, 0.298, 20.574], [-0.144, 2.983, 20.513], [-4.029, 3.009, 20.525], [-7.926, 3.001, 20.577], [-0.145, 0.31, 20.478]]}}, {"contact_face": "(001)", "contact_strains_percent": [2.7, -5.6], "area_angstrom2": 50.1, "formula": "Al54N54Rh28V27", "electron_barrier_eV": 2.86, "hole_barrier_eV": 2.75, "interface_energy_J_per_m2": 1.88, "rough_electron_barrier_at_the_opposite_face_eV": 2.14, "k_mesh": [4, 4, 1], "largest_force_eV_per_angstrom": 0.057, "relaxation_settled": true, "thickest_mixed_layer_angstrom": 0.0, "contact_atoms": 55, "contact_atoms_over_3.6_angstrom_from_the_semiconductors": 42, "structure_from_the_learned_potential": {"lattice_angstrom": [[-6.212, 0.0, 0.0], [1.553, -8.069, 0.0], [1.322, -0.127, 37.307]], "species": ["Rh", "Rh", "Rh", "Rh", "Rh", "Rh", "Rh", "V", "V", "V", "V", "V", "V", "N", "N", "N", "N", "N", "N", "Al", "Al", "Al", "Al", "Al", "Al", "N", "N", "N", "N", "N", "N", "Al", "Al", "Al", "Al", "Al", "Al", "N", "N", "N", "N", "N", "N", "Al", "Al", "Al", "Al", "Al", "Al", "N", "N", "N", "N", "N", "N", "Al", "Al", "Al", "Al", "Al", "Al", "N", "N", "N", "N", "N", "N", "Al", "Al", "Al", "Al", "Al", "Al", "N", "N", "N", "N", "N", "N", "Al", "Al", "Al", "Al", "Al", "Al", "N", "N", "N", "N", "N", "N", "Al", "Al", "Al", "Al", "Al", "Al", "N", "N", "N", "N", "N", "N", "Al", "Al", "Al", "Al", "Al", "Al", "N", "N", "N", "N", "N", "N", "Al", "Al", "Al", "Al", "Al", "Al", "Rh", "Rh", "Rh", "Rh", "Rh", "Rh", "Rh", "V", "V", "V", "V", "V", "V", "V", "Rh", "Rh", "Rh", "Rh", "Rh", "Rh", "Rh", "V", "V", "V", "V", "V", "V", "V", "Rh", "Rh", "Rh", "Rh", "Rh", "Rh", "Rh", "V", "V", "V", "V", "V", "V", "V"], "cartesian_positions_angstrom": [[-4.678, -5.401, -14.31], [-1.141, -0.842, -13.836], [-3.57, -1.902, -13.876], [-3.341, -7.727, -13.804], [0.179, -3.077, -13.882], [-0.909, -6.543, -13.934], [-2.259, -4.234, -14.147], [-2.973, -0.107, -12.229], [-1.752, -2.725, -12.228], [-4.377, -3.346, -12.108], [1.182, -7.402, -12.107], [-3.258, -5.48, -12.105], [0.17, -5.233, -12.093], [-4.638, -2.724, -10.288], [1.529, -8.025, -10.296], [-3.126, -0.011, -10.298], [-1.531, -2.688, -10.286], [-3.074, -5.404, -10.183], [-0.022, -5.37, -10.181], [-4.688, -0.907, -9.727], [-1.556, -0.897, -9.696], [0.006, -3.569, -9.648], [-3.068, -3.596, -9.651], [-4.655, -6.251, -9.621], [-1.543, -6.308, -9.629], [-4.668, -0.903, -7.83], [-1.556, -0.899, -7.81], [-3.097, -3.585, -7.779], [0.001, -3.579, -7.776], [-4.658, -6.275, -7.757], [-1.55, -6.29, -7.761], [-0.002, -0.007, -7.175], [-3.114, -0.015, -7.173], [-4.655, -2.686, -7.171], [-1.551, -2.684, -7.162], [-0.001, -5.378, -7.156], [-3.101, -5.38, -7.155], [-3.104, -5.379, -5.275], [-4.658, -2.687, -5.287], [-0.001, -5.378, -5.276], [-1.552, -2.687, -5.282], [-3.109, -0.006, -5.288], [-0.001, -0.005, -5.29], [-4.659, -6.278, -4.672], [0.001, -3.584, -4.67], [-1.553, -6.279, -4.67], [-3.105, -3.584, -4.67], [-4.661, -0.897, -4.669], [-1.554, -0.896, -4.67], [-4.659, -6.276, -2.781], [0.0, -3.586, -2.781], [-1.553, -6.276, -2.781], [-3.106, -3.586, -2.781], [-4.659, -0.897, -2.781], [-1.553, -0.897, -2.781], [-3.106, -5.38, -2.193], [-4.659, -2.69, -2.193], [0.0, -5.38, -2.193], [-1.553, -2.69, -2.193], [-3.106, 0.0, -2.193], [0.0, 0.0, -2.193], [-3.106, -5.38, -0.294], [-4.659, -2.69, -0.294], [0.0, -5.38, -0.294], [-1.553, -2.69, -0.294], [-3.106, 0.0, -0.294], [0.0, 0.0, -0.294], [-4.659, -6.276, 0.294], [0.0, -3.586, 0.294], [-1.553, -6.276, 0.294], [-3.106, -3.586, 0.294], [-4.659, -0.897, 0.294], [-1.553, -0.897, 0.294], [-4.659, -6.276, 2.193], [0.0, -3.586, 2.193], [-1.553, -6.276, 2.193], [-3.106, -3.586, 2.193], [-4.659, -0.897, 2.193], [-1.553, -0.897, 2.193], [-3.106, -5.38, 2.781], [-4.659, -2.69, 2.781], [0.0, -5.38, 2.781], [-1.553, -2.69, 2.781], [-3.106, 0.0, 2.781], [0.0, 0.0, 2.781], [-3.106, -5.378, 4.685], [-4.66, -2.69, 4.69], [0.0, -5.378, 4.688], [-1.556, -2.688, 4.69], [-3.108, 0.002, 4.688], [0.001, -0.0, 4.694], [-4.657, -6.272, 5.263], [-0.002, -3.585, 5.263], [-1.555, -6.273, 5.26], [-3.107, -3.588, 5.264], [-4.656, -0.898, 5.266], [-1.557, -0.895, 5.263], [-1.555, -6.274, 7.171], [-1.561, -0.89, 7.18], [-3.106, -3.593, 7.182], [-4.651, -0.903, 7.189], [-4.652, -6.272, 7.177], [-0.005, -3.582, 7.178], [-1.56, -2.685, 7.74], [-0.002, -5.38, 7.734], [-1.555, -8.053, 7.748], [-6.21, 0.002, 7.72], [-3.1, -5.382, 7.756], [-4.659, -2.703, 7.742], [-1.565, -2.67, 9.668], [0.008, -5.38, 9.641], [-1.553, -8.036, 9.695], [-6.202, -0.001, 9.635], [-3.089, -5.385, 9.695], [-4.657, -2.715, 9.68], [-0.028, -3.6, 10.276], [-1.543, -0.859, 10.259], [-4.669, -6.286, 10.268], [-1.515, -6.231, 10.367], [-4.657, -0.916, 10.225], [-3.084, -3.6, 10.312], [-4.646, -3.134, 12.348], [0.163, -0.898, 12.422], [-3.326, -5.517, 12.415], [0.408, -6.689, 12.62], [-0.902, -4.339, 12.648], [-2.196, -2.074, 12.456], [-2.002, -7.899, 12.352], [-0.306, -2.459, 14.275], [1.064, -4.808, 14.058], [-3.879, -7.4, 14.176], [-0.215, -8.531, 14.302], [-2.826, -3.645, 14.241], [-4.117, -1.489, 14.282], [-1.567, -6.245, 14.132], [0.196, -0.896, 16.252], [-2.025, -7.807, 16.126], [0.432, -6.646, 15.867], [-4.691, -3.238, 16.093], [-2.241, -2.076, 16.264], [-3.355, -5.521, 15.886], [-0.914, -4.386, 15.846], [-4.148, -1.521, 17.84], [-0.098, -8.127, 17.826], [-3.862, -6.975, 17.88], [-2.846, -4.046, 17.891], [-0.404, -2.93, 17.85], [-1.441, -5.976, 17.872], [0.952, -5.021, 17.882], [0.192, -0.904, 19.41], [-2.02, -7.82, 19.584], [0.418, -6.672, 19.823], [-4.692, -3.222, 19.652], [-2.241, -2.063, 19.426], [-3.351, -5.528, 19.961], [-0.919, -4.378, 19.893], [-4.132, -1.452, 21.482], [-0.151, -8.535, 21.473], [-3.986, -7.521, 21.503], [-2.762, -3.518, 21.473], [-0.344, -2.424, 21.443], [-1.478, -6.351, 21.573], [0.972, -4.807, 21.56]]}, "structure_relaxed_in_r2scan": {"lattice_angstrom": [[-6.212, 0.0, 0.0], [1.553, -8.069, 0.0], [1.339, -0.091, 37.32]], "species": ["Rh", "Rh", "Rh", "Rh", "Rh", "Rh", "Rh", "V", "V", "V", "V", "V", "V", "N", "N", "N", "N", "N", "N", "Al", "Al", "Al", "Al", "Al", "Al", "N", "N", "N", "N", "N", "N", "Al", "Al", "Al", "Al", "Al", "Al", "N", "N", "N", "N", "N", "N", "Al", "Al", "Al", "Al", "Al", "Al", "N", "N", "N", "N", "N", "N", "Al", "Al", "Al", "Al", "Al", "Al", "N", "N", "N", "N", "N", "N", "Al", "Al", "Al", "Al", "Al", "Al", "N", "N", "N", "N", "N", "N", "Al", "Al", "Al", "Al", "Al", "Al", "N", "N", "N", "N", "N", "N", "Al", "Al", "Al", "Al", "Al", "Al", "N", "N", "N", "N", "N", "N", "Al", "Al", "Al", "Al", "Al", "Al", "N", "N", "N", "N", "N", "N", "Al", "Al", "Al", "Al", "Al", "Al", "Rh", "Rh", "Rh", "Rh", "Rh", "Rh", "Rh", "V", "V", "V", "V", "V", "V", "V", "Rh", "Rh", "Rh", "Rh", "Rh", "Rh", "Rh", "V", "V", "V", "V", "V", "V", "V", "Rh", "Rh", "Rh", "Rh", "Rh", "Rh", "Rh", "V", "V", "V", "V", "V", "V", "V"], "cartesian_positions_angstrom": [[-4.694, -5.442, -14.281], [-1.132, -0.883, -13.874], [-3.587, -1.921, -13.908], [-3.355, -7.756, -13.756], [0.173, -3.11, -13.831], [-0.928, -6.583, -13.855], [-2.265, -4.263, -14.03], [-2.962, -0.172, -12.208], [-1.78, -2.692, -12.187], [-4.363, -3.393, -12.109], [1.181, -7.407, -12.116], [-3.27, -5.509, -12.067], [0.168, -5.234, -12.075], [-4.636, -2.735, -10.271], [1.525, -8.017, -10.274], [-3.121, -0.015, -10.276], [-1.534, -2.678, -10.242], [-3.071, -5.398, -10.149], [-0.032, -5.36, -10.158], [-4.694, -0.913, -9.745], [-1.55, -0.889, -9.688], [0.005, -3.562, -9.648], [-3.066, -3.592, -9.64], [-4.662, -6.241, -9.626], [-1.544, -6.309, -9.634], [-4.668, -0.9, -7.813], [-1.554, -0.893, -7.782], [-3.096, -3.581, -7.748], [0.0, -3.578, -7.753], [-4.659, -6.272, -7.738], [-1.551, -6.289, -7.744], [0.001, -0.001, -7.18], [-3.115, -0.012, -7.179], [-4.656, -2.682, -7.176], [-1.549, -2.679, -7.164], [-0.002, -5.377, -7.163], [-3.102, -5.379, -7.162], [-3.104, -5.377, -5.267], [-4.658, -2.685, -5.276], [-0.002, -5.376, -5.267], [-1.551, -2.685, -5.269], [-3.109, -0.005, -5.278], [0.001, -0.002, -5.278], [-4.658, -6.276, -4.681], [0.002, -3.584, -4.678], [-1.553, -6.278, -4.68], [-3.105, -3.584, -4.679], [-4.66, -0.897, -4.676], [-1.553, -0.895, -4.678], [-4.659, -6.276, -2.781], [0.0, -3.586, -2.781], [-1.553, -6.276, -2.781], [-3.106, -3.586, -2.781], [-4.659, -0.897, -2.781], [-1.553, -0.897, -2.781], [-3.106, -5.38, -2.193], [-4.659, -2.69, -2.193], [0.0, -5.38, -2.193], [-1.553, -2.69, -2.193], [-3.106, 0.0, -2.193], [0.0, 0.0, -2.193], [-3.106, -5.38, -0.294], [-4.659, -2.69, -0.294], [0.0, -5.38, -0.294], [-1.553, -2.69, -0.294], [-3.106, 0.0, -0.294], [0.0, 0.0, -0.294], [-4.659, -6.276, 0.294], [0.0, -3.586, 0.294], [-1.553, -6.276, 0.294], [-3.106, -3.586, 0.294], [-4.659, -0.897, 0.294], [-1.553, -0.897, 0.294], [-4.659, -6.276, 2.193], [0.0, -3.586, 2.193], [-1.553, -6.276, 2.193], [-3.106, -3.586, 2.193], [-4.659, -0.897, 2.193], [-1.553, -0.897, 2.193], [-3.106, -5.38, 2.781], [-4.659, -2.69, 2.781], [0.0, -5.38, 2.781], [-1.553, -2.69, 2.781], [-3.106, 0.0, 2.781], [0.0, 0.0, 2.781], [-3.106, -5.378, 4.675], [-4.658, -2.69, 4.68], [0.0, -5.379, 4.68], [-1.556, -2.689, 4.68], [-3.108, -0.0, 4.677], [0.001, -0.002, 4.682], [-4.655, -6.276, 5.271], [-0.001, -3.584, 5.272], [-1.556, -6.277, 5.27], [-3.107, -3.59, 5.277], [-4.656, -0.9, 5.277], [-1.557, -0.896, 5.272], [-1.557, -6.277, 7.163], [-1.561, -0.892, 7.172], [-3.107, -3.595, 7.178], [-4.652, -0.906, 7.183], [-4.651, -6.278, 7.167], [-0.004, -3.581, 7.168], [-1.56, -2.685, 7.766], [-0.001, -5.381, 7.748], [-1.554, -8.056, 7.775], [-6.212, -0.003, 7.748], [-3.1, -5.386, 7.785], [-4.659, -2.705, 7.776], [-1.561, -2.665, 9.665], [0.011, -5.374, 9.619], [-1.551, -8.04, 9.693], [-6.204, -0.004, 9.642], [-3.089, -5.388, 9.697], [-4.656, -2.708, 9.689], [-0.037, -3.609, 10.307], [-1.55, -0.859, 10.289], [-4.683, -6.288, 10.292], [-1.502, -6.226, 10.382], [-4.656, -0.908, 10.248], [-3.078, -3.601, 10.335], [-4.643, -3.116, 12.395], [0.145, -0.905, 12.44], [-3.338, -5.502, 12.394], [0.37, -6.714, 12.585], [-0.906, -4.33, 12.632], [-2.218, -2.059, 12.526], [-2.036, -7.895, 12.421], [-0.305, -2.458, 14.297], [1.054, -4.855, 14.007], [-3.919, -7.383, 14.204], [-0.172, -8.478, 14.363], [-2.76, -3.689, 14.279], [-4.1, -1.479, 14.329], [-1.596, -6.214, 14.176], [0.198, -0.899, 16.301], [-2.026, -7.812, 16.164], [0.433, -6.635, 15.962], [-4.686, -3.236, 16.084], [-2.235, -2.073, 16.272], [-3.353, -5.516, 15.966], [-0.895, -4.381, 15.929], [-4.144, -1.554, 17.87], [-0.116, -8.169, 17.852], [-3.858, -6.986, 17.912], [-2.852, -4.015, 17.922], [-0.38, -2.911, 17.882], [-1.428, -5.946, 17.92], [0.966, -4.999, 17.952], [0.194, -0.904, 19.457], [-2.019, -7.81, 19.637], [0.429, -6.662, 19.808], [-4.687, -3.221, 19.746], [-2.238, -2.06, 19.491], [-3.345, -5.525, 19.994], [-0.93, -4.371, 19.901], [-4.11, -1.434, 21.502], [-0.131, -8.509, 21.507], [-3.997, -7.473, 21.543], [-2.757, -3.565, 21.533], [-0.352, -2.448, 21.486], [-1.426, -6.342, 21.616], [0.935, -4.813, 21.608]]}}], "notes_on_the_results": {"notes": ["the search could add or remove atoms at the chemical potentials given, as if from a reservoir, and the interface energy includes what that gained; had the two crystals been their only source, with pure elements left over, the same cells would give 2.06 J/m², or less if those elements reacted in turn"]}, "run_times": ["structure search with the learned potential PET-MAD, 7 runs (82 to 189 atoms): 473 to 1,377 s each on 16 vCPUs (AMD EPYC).", "r²SCAN relaxation in our DFT code, 4 runs (82 to 189 atoms): 123 to 818 s each on 16 vCPUs (AMD EPYC, Intel Xeon).", "r²SCAN single point in our DFT code (82 atoms): 312 s on 16 vCPUs (AMD EPYC).", "r²SCAN single point in our DFT code, 3 runs (163 to 189 atoms): 165 to 422 s each on 16 vCPUs (AMD EPYC, Intel Xeon)."]}